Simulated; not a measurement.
{"step": "IrF* + H* → Ir* + HF*", "face": "Ir(111)", "about": "Part of a network of reactions for the thermal atomic layer deposition of Ir on itself. The slab was cut from the crystal at rev-vdW-DF2's lattice (a = 3.859 Å), and is 11.1 Å thick, with its lowest 67% of atoms held. In rev-vdW-DF2's tests of this slab with Cl, CO and an adatom, a finer k-mesh than the energies' moved an energy of adsorption by up to 0.02 eV (1.0%), a wider cell (where the site was the same) by 0.05 eV (2.3%), and more held layers by 0.06 eV (2.9%), where the percentages are of those energies' mean size.", "method": "Plane-wave PAW DFT in our DFT code. rev-vdW-DF2 made the structures and vibrations, from starts that learned potentials proposed, and r²SCAN+rVV10, optB88-vdW and RPBE are single points on those structures. optB88-vdW is close kin to rev-vdW-DF2, so their agreement shows little, and RPBE has no dispersion, so it binds large fragments too weakly. A star marks what is adsorbed. Each fragment is alone in its cell on a clean face, where a film that grows is crowded and rough. Energies are electronic, with no zero-point energy unless they say so. The slab is Ir96, with its lowest 64 atoms held, in a cell of 1.03 nm² by 30 Å, with a dipole correction. Its k-mesh is 2×2 shifted for structures and 3×3 shifted for energies, which are extrapolated from a Gaussian smearing of 0.2 eV. Each energy had a search for lower electronic states. rev-vdW-DF2's also tested for a magnet, and the other methods have spin only where it found one. Wavenumbers are with the slab held still, so by the reduced mass the stretch of a bond to one of its atoms is too low, by up to about half where that atom is much the lighter. Reactants and products are each at their lowest found, and apart, from runs that aren't among those timed here. Atoms count as bonded within 1.22 times the sum of their covalent radii plus 0.1 Å, and hollows of different stacking aren't told apart.", "search": "The learned potential PET-MAD began 18 scans and 40 guesses with the bonds half made, and refined the lowest. Another learned potential climbed from 32 copies of the lowest tops. DFT tried 2 of the lowest paths, and a lower one may exist. Moves between sites and conformers are taken to be faster than the step. One calculator jumped between all these structures, which is the likely cause of any warning on its trajectory's energy.", "known_errors": ["Against 15 barriers of small molecules on Ru, Rh, Ir and NiAl, derived from measurements (three are those of functionals that match molecular beams, one of them RPBE), the mean absolute error was 0.41 eV (46% of the mean size) in rev-vdW-DF2, 0.50 (55%) in r²SCAN+rVV10, 0.35 (39%) in optB88-vdW and 0.16 (18%) in RPBE. On average rev-vdW-DF2 put the 7 from the gas 0.56 eV (77%) too low, the 5 splittings on the surface 0.29 eV (31%) too low and the 3 recombinations 0.28 eV (22%) too high. In rev-vdW-DF2, 29 differences between them of over 0.2 eV (0.87 on average) were 58% off, and 86% had the right sign. So rev-vdW-DF2 missed our pass mark (0.2 eV and 25%, with differences under 50% off and 85% right in sign). RPBE met it. Trends between faces are barely tested. No measured case had a halogen, a precursor or a large ligand, or was on Mo or a silicide.", "In all 26 whole reactions that were checked against tabulated enthalpies (of metal halides, carbonyls and RuO₄), all four methods put the way from the gaseous precursor to the film too far uphill, by a mean 1.6 to 1.9 eV a molecule (47% to 57% of the mean size). Their spread doesn't show this error, and how it's shared among the steps is unknown.", "A random 162 steps were searched again on PET-MAD alone, about three times as hard and from another seed. In rev-vdW-DF2 its top was over 0.1 eV lower (about 14% of a typical barrier) in 24, and that much higher in 11. Only 10 of the lower ones were converged saddles that lead to the products, and those were at most 0.5 eV lower.", "As a test of the program alone, VASP made r²SCAN+rVV10 single points on the same structures for 1099 steps of smaller fragments without spin. Its barriers differed from our DFT code's by a mean 0.004 eV (0.6% of their mean size), and by at most 0.03."], "outcome": "The top is a saddle that was converged on DFT's forces, with a negative curvature along its mode. DFT relaxations from its two sides gave the structures before and after it. Those could stop at 0.05 eV/Å, so either may be a shelf and no true minimum. It's the highest point of a path of several stages, not all of which DFT followed.", "top_above_the_reactants_eV": {"rev-vdW-DF2": 1.53, "r²SCAN+rVV10": 1.71, "optB88-vdW": 1.5, "RPBE": 1.61, "range": "0.21 eV, 13% of their mean size (0.21 eV without RPBE)"}, "reaction_energy_eV": {"rev-vdW-DF2": 1.46, "r²SCAN+rVV10": 1.68, "optB88-vdW": 1.44, "RPBE": 1.36, "range": "0.32 eV, 22% of their mean size (0.24 eV without RPBE)", "signs": "agree"}, "rates": {"about": "By transition-state theory, at kT/h over the highest in free energy of the top and the two sides, with no tunnelling, diffusion or count of equivalent paths. Where two fragments meet, a constant is per site, and is to be multiplied by both coverages. The adsorbate's atoms vibrate harmonically on a rigid slab, with imaginary modes and those under 50 cm⁻¹ raised to that, which understates the entropy of what is loosely bound.", "°C": [200, 300, 400], "forward": {"rev-vdW-DF2_zero_point_change_to_the_top_eV": -0.08, "rev-vdW-DF2_prefactor_over_the_top_at_300_°C_per_s": "3.3e+12", "log10_rate_constant_per_s": {"rev-vdW-DF2": [-2.9, -0.2, 1.8], "r²SCAN+rVV10": [-4.9, -1.8, 0.4], "optB88-vdW": [-2.6, 0.1, 2.0], "RPBE": [-3.7, -0.8, 1.2], "range": [2.3, 1.9, 1.6], "range_without_RPBE": [2.3, 1.9, 1.6]}}, "backward": {"rev-vdW-DF2_zero_point_change_to_the_top_eV": -0.11, "rev-vdW-DF2_prefactor_over_the_top_at_300_°C_per_s": "1.2e+11", "log10_rate_constant_per_s": {"rev-vdW-DF2": [11.7, 11.5, 11.4], "r²SCAN+rVV10": [11.9, 11.7, 11.6], "optB88-vdW": [11.7, 11.6, 11.5], "RPBE": [9.8, 9.9, 10.1], "range": [2.1, 1.8, 1.5], "range_without_RPBE": [0.2, 0.2, 0.2]}}}, "in_rev-vdW-DF2": {"apart": {"IrF*": "Ir to 3 Ir", "H*": "H to 1 Ir", "Ir*": "Ir to 3 Ir", "HF*": "no bond to the slab"}, "along_the_path": {"before": {"eV_against_the_top_on_the_structures_mesh": -1.31, "parting_Ir1–F2_Å": 1.88, "forming_F2–H3_Å": 3.9, "bonded": "Ir to 3 Ir; H to 1 Ir"}, "top": {"eV_against_the_top_on_the_structures_mesh": 0.0, "parting_Ir1–F2_Å": 2.13, "forming_F2–H3_Å": 1.26, "bonded": "Ir to 3 Ir; H to 1 Ir"}, "after": {"eV_against_the_top_on_the_structures_mesh": -0.26, "parting_Ir1–F2_Å": 2.43, "forming_F2–H3_Å": 0.96, "bonded": "Ir to 3 Ir"}}, "at_the_top": {"bonds_to_the_slab_Å": {"Ir1–Ir(s)": [2.45, 2.46, 2.48], "H3–Ir(s)": [1.85]}, "own_bonds_Å": {"Ir1–F2": 2.13, "F2–H3": 1.26}, "bader_charge_e": -0.02, "bader_charges_e": {"Ir1": 0.25, "F2": -0.61, "H3": 0.35}, "work_function_eV": {"clean": 5.75, "with_it": 5.69}, "d_band_centre_of_the_bonded_atoms_when_clean_eV": -2.13, "largest_move_of_a_slab_atom_Å": 0.17, "wavenumbers_cm-1": "1027i 78 84 100 163 286 430 659 890", "structure_Å": "Ir1 0.00 0.00 1.92; F2 -1.61 -0.97 2.91; H3 -2.19 -1.31 1.85; Ir(s) 1.53 0.85 0.16; Ir(s) 0.13 -1.62 0.07; Ir(s) -1.34 0.90 0.08; Ir(s) -2.65 -1.55 0.07"}}, "run_times": ["a search for a fragment's poses with the learned potential PET-MAD (98 atoms): 135 s on 16 vCPUs (AMD EPYC).", "a search for a step's saddles with the learned potential PET-MAD, 2 runs (99 atoms): 1,120 to 1,552 s each on 16 vCPUs (AMD EPYC).", "rev-vdW-DF2 search for a saddle and its ends in our DFT code, with the learned potential PET-MAD choosing the steps (99 atoms): 1,669 s on 16 vCPUs (AMD EPYC).", "rev-vdW-DF2 relaxation of a slab in our DFT code (96 atoms): 58 s on 16 vCPUs (AMD EPYC).", "rev-vdW-DF2 single point on a slab in our DFT code, with a search for lower electronic states, 3 runs (96 to 99 atoms): 37 to 543 s each on 16 vCPUs (AMD EPYC).", "r²SCAN+rVV10 single point on a slab in our DFT code, with a search for lower electronic states, 2 runs (96 to 99 atoms): 270 to 276 s each on 16 vCPUs (AMD EPYC).", "optB88-vdW single point on a slab in our DFT code, with a search for lower electronic states, 2 runs (96 to 99 atoms): 70 to 72 s each on 16 vCPUs (AMD EPYC).", "RPBE single point on a slab in our DFT code, with a search for lower electronic states, 2 runs (96 to 99 atoms): 52 to 58 s each on 16 vCPUs (AMD EPYC).", "searches for saddles and their ends with a learned potential, and not DFT (99 atoms): 17 s on one shared H100.", "rev-vdW-DF2 force constants of an adsorbate by finite differences in our DFT code (99 atoms): 412 s on 16 vCPUs (AMD EPYC)."]}